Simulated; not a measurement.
{"formula": "BaAg2SiTe3Se", "space_group": "Cm", "property": "piezoelectric response", "method": {"name": "r²SCAN+rVV10, from the Berry phases and stresses of strained cells, the Born charges and the vibrations at Γ, at 0 K, with the response to a field in r²SCAN", "program": "dft", "known_error": "In our tests of r²SCAN on three crystals like wurtzite, d₃₃ was 2 to 20% from the measured one, and a soft crystal's coefficients, or those whose electrons' and atoms' parts largely cancel, can be much further off."}, "notes": ["The coefficients are the independent ones of one domain, in Voigt's notation, with x along a and y in the plane of a and b. e is for a held strain, and d for a free crystal. Both change sign in the inverted crystal.", "The values leave out spin–orbit coupling.", "The remaining notes are on the crystal's structure and ground state.", "r²SCAN+rVV10 puts Cu's and Ag's filled d levels too high, so such a compound's gap is typically 0.6 to 1.1 eV too narrow, and can close."], "caution": "Some of these results are doubtful; see the notes after them.", "values": {"largest_longitudinal_e_C_per_m2": null, "largest_longitudinal_d_pC_per_N": null, "largest_shear_d_pC_per_N": null, "size_of_hydrostatic_d_pC_per_N": null, "largest_longitudinal_g_mV_m_per_N": null, "largest_thickness_coupling_k2_percent": null, "largest_shear_thickness_coupling_k2_percent": null, "largest_clamped_film_e31f_C_per_m2": null, "largest_harvesting_figure_GPa": null, "e_C_per_m2": null, "d_pC_per_N": null}, "structure": {"cell": {"a": 8.71, "b": 10.627, "c": 6.682, "beta": 129}, "sites": [["Ag", "4b", 0, 0.2455, 0], ["Ba", "2a", 0.4704, 0, 0.4631], ["Si", "2a", 0.9923, 0, 0.5172], ["Te", "2a", 0.6442, 0, 0.1039], ["Te", "4b", 0.1497, 0.1951, 0.5064], ["Se", "2a", 0.0096, 0, 0.8706]], "relaxed_in": "r²SCAN+rVV10", "starting_structure": "a calculated one from the Open Quantum Materials Database"}, "ground_state": {"method": "r²SCAN+rVV10", "program": "dft", "energy_above_hull_meV_per_atom": 38, "magnetic_order": "none"}, "notes_on_the_results": {"notes": ["The numbers that follow are only as calculated, and are too unsure to count as results. A small error in the forces would change the coefficients e by more than a quarter, mostly through the vibration at 7 cm⁻¹. That vibration's kinetic energy is 96% Ag.", "Piezoelectric stress coefficients, with x along a and y in the plane of a and b: e₁₁ = −0.14, e₁₂ = −0.09, e₁₃ = −0.08, e₁₅ = −0.01, e₂₄ = −0.02, e₂₆ = −0.11, e₃₁ = −0.14, e₃₂ = 0.12, e₃₃ = 0.17 and e₃₅ = −0.10 C/m².", "Elastic constants, with the atoms free and no field: C₁₁ = 36.4, C₁₂ = 29.8, C₁₃ = 27.1, C₂₂ = 79.8, C₂₃ = 31.4, C₃₃ = 81.6, C₄₄ = 7.6, C₅₅ = 9.8, C₆₆ = 13.0, C₁₅ = −0.3, C₂₅ = 5.3, C₃₅ = 4.6 and C₄₆ = −1.0 GPa.", "The longitudinal e is largest in size along (x, y, z) = (−0.31, 0.00, 0.95), at +0.22 C/m². Of that, −0.28 comes from the electrons with the atoms held, and +0.50 from the atoms' shifts.", "A plate's most nearly longitudinal thickness vibration has a coupling k² of up to 0.9%, with the plate's normal along (x, y, z) = (0.96, 0.00, 0.27). Along it, the static permittivity with the cell held is 10.5, and the stiffness against stretching is 38 GPa. A shear thickness vibration's k² is up to 3.1%, with the normal along (x, y, z) = (0.46, 0.00, 0.89). Its motion is along (x, y, z) = (0.96, 0.00, −0.29), with an e of 0.18 C/m² in size and a stiffness at zero field of 9.4 GPa. The static permittivity along that normal is 12.5.", "In a film that its substrate holds in the plane, the transverse coefficient e₃₁,f, which is the charge on its faces for a stretch in the plane, is up to 0.23 C/m² in size, with the film's normal along (x, y, z) = (0.55, 0.00, 0.83). With that normal, e₃₁,f is +0.23 C/m² for a stretch along (x, y, z) = (0.00, 1.00, 0.00), against +0.02 for one across that. Of the +0.23, −0.46 comes from the electrons with the atoms held, and +0.69 from the atoms' shifts. The harvesting figure e₃₁,f²/ε is up to 0.49 GPa, with the normal along (x, y, z) = (−0.17, 0.00, 0.99), where the film's relative permittivity is 12.2.", "The strain coefficients d are too unsure to count one by one, since together they would change by more than a quarter with C₁₁, C₂₂, … C₆₆ each 1 GPa stiffer and the vibrations stiffer by their likely error. Most of that change comes from the vibrations, the lowest of which is at 7 cm⁻¹. The largest longitudinal d is less sensitive, and is 10.9 pC/N in size, with the field along (x, y, z) = (0.82, 0.00, 0.57). A plate's largest voltage coefficient g is less sensitive, and is 106 mV m/N in size, with the field along (x, y, z) = (0.85, 0.00, 0.52). The largest shear coefficient is less sensitive, and is 23.1 pC/N in size, with the field along (x, y, z) = (0.37, 0.00, 0.93). The hydrostatic coefficient, which is the polarisation that an equal pressure on all sides gives, is less sensitive, and is 4.0 pC/N in size.", "The lowest vibration at Γ, at 7 cm⁻¹, is too near zero to tell whether the crystal would distort."]}, "run_times": {"this_property": ["r²SCAN+rVV10 finite-difference Γ-point phonons with their ground state, 2 runs (8 atoms): 6.3 min (168 k-points) and 17 min (648 k-points) on 16 vCPUs (Intel Xeon).", "r²SCAN DFPT permittivity and Born charges with their ground state (8 atoms, 168 k-points, further k-points of its own for the field's response): 3.7 min on 16 vCPUs (Intel Xeon).", "r²SCAN+rVV10 single point with Berry-phase polarisation, 9 runs (8 atoms, 7×7×7 k-mesh): 23 to 41 s each on 16 vCPUs, summing to 4.5 min.", "Together these used 8.5 vCPU-hours."]}}